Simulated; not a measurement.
{"formula": "ZnC2O4", "space_group": "P2_1/c", "property": "point defect", "of": {"defect": "Cl on O's site", "site": ["O", "4e", 0.2015, 0.2029, 0.8223]}, "method": {"name": "HSE06 supercell at one k-point, with the atoms held where r²SCAN left them after a search in PBEsol, and corrected for its size", "program": "VASP 6.6.1, with our DFT code for the band gap and the permittivities, and pydefect 0.10.1 for the correction"}, "notes": ["Charges from +1 to −1 were calculated, in a supercell of 84 atoms whose images lie 10.2 Å apart. There, at one mean-value k-point, away from Γ, VASP relaxed eleven defect structures with PBEsol, and then, with r²SCAN, the best at each charge that the defect held. A relaxation stops, often at its first step in the second functional, once it is predicted to gain under 4 meV more in the first or 8 meV in the second, and that gain is counted. One that runs out of steps may have up to 50 meV left. The size correction (after Kumagai and Oba) uses a static permittivity of 7 to 24 by axis. Of two sites it is on the one that is lowest at a charge of +1, by 0.34 eV in PBEsol. Its other charges were started only there, and on another site its levels may differ.", "Only the nearest neighbours are listed, so longer bonds may be left out.", "The remaining notes are on the crystal's structure and ground state.", "The gap in r²SCAN is typically 20 to 30% too narrow, by our tests."], "caution": "Some of these results are doubtful; see the notes after them.", "values": {"host_band_gap_eV": 5.18, "stable_charges": [1, 0, -1], "transition_levels": [{"charges": "+1/0", "above_valence_band_eV": 3.17, "below_conduction_band_eV": 2.01}, {"charges": "0/-1", "above_valence_band_eV": 4.48, "below_conduction_band_eV": 0.7}]}, "structure": {"cell": {"a": 5.331, "b": 5.118, "c": 6.132, "beta": 119.68}, "sites": [["Zn", "2a", 0, 0, 0], ["C", "4e", 0.4554, 0.1182, 0.9101], ["O", "4e", 0.2015, 0.2029, 0.8223], ["O", "4e", 0.3574, 0.7099, 0.6351]], "relaxed_in": "r²SCAN", "starting_structure": "a calculated one from the Materials Project"}, "ground_state": {"method": "r²SCAN", "program": "our DFT code", "energy_above_hull_meV_per_atom": 81, "magnetic_order": "none"}, "notes_on_the_results": {"notes": ["VASP then ran HSE06 on three of the defect's structures and on the perfect cell, with the atoms held. Those are the states that were stable in r²SCAN or might become so, and the hybrid hasn't tested any other charge. The valence-band top is the perfect cell's highest level, moved by r²SCAN's step from its k-point to the true top, and the gap of 5.2 eV is HSE06's by our DFT code.", "As the Fermi level rises through the gap, the defect's charge goes from +1 to 0, then −1. (+1/0) lies 3.17 eV above the valence-band top and 2.01 eV below the conduction-band bottom. (0/−1) lies 4.48 eV above the valence-band top and 0.70 eV below the conduction-band bottom.", "Counting from the valence-band top, the study from r²SCAN's energies, in the same gap, has (+1/0) at 3.10 eV; (0/−1) at 4.38 eV.", "At a charge of +1, it has 1 C at 1.70 Å, where O had 1 C at 1.26 Å, and lies 0.3 Å off the site. At a charge of 0, with one unpaired electron and 63% of the atoms' spin on one C and one O, it has 1 C at 1.73 Å, where O had 1 C at 1.26 Å, and lies 0.3 Å off the site. At a charge of −1, it has 1 C at 1.75 Å, where O had 1 C at 1.26 Å, and lies 0.5 Å off the site.", "In the study in r²SCAN, the last electron at a charge of −1 is bound hardly more deeply, if at all, than one that traps itself in the perfect crystal, which gains 1.29 eV with its self-interaction avoided. So it may belong or pass to the host, and that charge may not be stable. HSE06 often makes so wide a gap too narrow, by a few tenths of an eV or, in the widest, by over 2 eV, so levels may lie further from one edge or both than is given, and one just inside the true gap may be missed."], "on_the_method": {"known_error": "Twenty donors' levels were 0.13 eV from measured ones on average, but the eight deeper than 0.1 eV were 0.3 off and the worst 1.2."}}, "run_times": {"this_property": ["Our DFT code, r²SCAN single point (14 atoms, 72 k-points): 7 s on 4 vCPUs (AMD EPYC).", "Our DFT code, HSE06 single point with band energies (14 atoms, 36 k-points, bands at 1 k-point): 26 s on 16 vCPUs (AMD EPYC).", "Our DFT code, r²SCAN single point with band energies (14 atoms, 144 k-points, bands at 4 k-points): 10 s on 4 vCPUs (AMD EPYC).", "Our DFT code, r²SCAN DFPT Γ-point phonons, permittivity and Born charges with their ground state (14 atoms, 72 k-points, further k-points of its own for the field's response): 23 s on 16 vCPUs (AMD EPYC).", "pydefect, finite-size charge corrections, 12 runs: 2 to 3 s each on 4 vCPUs, summing to 29 s.", "Its runs, timed or not, include those on the perfect crystal, and the semilocal search for the defect's structures."]}}